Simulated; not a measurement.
{"formula": "FrNa2NbS4", "space_group": "I-42m", "property": "relaxed structure and formation energy", "method": {"name": "r²SCAN+rVV10", "program": "dft", "known_error": "On compounds with a large volume per atom in our tests, it missed measured formation enthalpies by 0.06 eV per atom and volumes by 1.7% on average."}, "notes": ["A learned potential took the relaxation's first steps, and DFT finished it. No distortion of lower symmetry was looked for, except any that an order of spins or orbitals brings, so the crystal may be unstable against one.", "The values with spin–orbit coupling rest on a further run, with no atom moved. All the others leave it out.", "The hull is built from a list of measured and predicted phases of these elements, in the same method. Most of those were relaxed by a learned potential and then loosely by DFT, which in a few left the potential's cell as it was.", "Our list of phases has no other structure of this formula, so none was compared.", "Nearly all the compounds of Fr from which the hull is built are copies of like elements' compounds, so a missing competing phase is likelier than usual.", "Francium has no stable isotope, so this crystal is radioactive.", "The gap in r²SCAN+rVV10 is typically 20 to 30% too narrow, by our tests."], "values": {"formation_energy_eV_per_atom": -1.334, "energy_above_hull_meV_per_atom": 29, "band_gap_eV": 2.46, "gap_is_direct": false, "least_direct_gap_eV": 2.53, "density_g_per_cm3": 3.44, "volume_Å3_per_atom": 29.56, "magnetic_order": "none", "formation_energy_with_spin_orbit_eV_per_atom": -1.336, "band_gap_with_spin_orbit_eV": 2.43, "least_direct_gap_with_spin_orbit_eV": 2.52, "dimensions_of_bonding": 3, "is_polar": false, "nearest_neighbours_Å": {"Nb–S": 2.28, "Na–S": 2.81, "Fr–S": 3.53}, "neighbours": {"Fr": "8 S (4 at 3.53 and 4 at 3.68 Å) [FrS₈ triangular dodecahedron]", "Na": "4 S at 2.81 Å [NaS₄, with angles of 96 and 142°]", "Nb": "4 S at 2.28 Å [NbS₄ tetrahedron]", "S": "1 Nb at 2.28 Å, 2 Na at 2.81 Å and 2 Fr at 3.53 and 3.68 Å"}, "lowest_mixture_of_other_formulas": [{"formula": "Na3NbS4", "space_group": "Fdd2", "share_of_atoms": 0.667, "formation_energy_eV_per_atom": -1.312, "structure_is_from": "the Materials Project"}, {"formula": "Fr3NbS4", "space_group": "Pnma", "share_of_atoms": 0.333, "formation_energy_eV_per_atom": -1.467, "structure_is_by_analogy": true}], "energy_above_that_mixture_meV_per_atom": 29}, "structure": {"cell": {"a": 7.249, "c": 9.002}, "sites": [["Fr", "2a", 0, 0, 0], ["Na", "4d", 0, 0.5, 0.25], ["Nb", "2b", 0, 0, 0.5], ["S", "8i", 0.1813, 0.1813, 0.3527]], "relaxed_in": "r²SCAN+rVV10", "before_relaxation": {"source": "a guess, made by putting other elements into another crystal's structure, with its cell estimated from like compounds, by learned potentials and a fit to DFT's volumes", "space_group": "I-42m", "cell": {"a": 7.292, "c": 9.074}, "sites": [["Fr", "2a", 0, 0, 0], ["Na", "4d", 0, 0.5, 0.25], ["Nb", "2b", 0, 0, 0.5], ["S", "8i", 0.1817, 0.1817, 0.3536]]}}, "notes_on_the_results": {"notes": ["Through its 4 S, Na shares corners with 4 Na (Na–S–Na 131°) and 4 Nb. Through its 4 S, Nb shares corners with 8 Na. That count leaves out Fr.", "The formation energy is relative to bcc Fr (a calculated form, as the solid has never been made), bcc Na, bcc Nb and orthorhombic S₈.", "The relaxed crystal is itself among the listed phases, one built by analogy with a form of CsNa₂NbS₄.", "No moments survive from a start with parallel spins.", "The band gap is indirect, from the zone-boundary point k = (0.5, 0.5, 0) to the zone-boundary point k = (0, 0, 1). The least direct gap lies at the zone-boundary point k = (0, 0, 1). Here k is in the reciprocal axes of the conventional cell."]}, "run_times": {"relaxation_and_ground_state": ["The learned potential PET-MAD, first guess at the structure, which DFT may not use (8 atoms): 13 s on 4 vCPUs (AMD EPYC).", "r²SCAN+rVV10 single point, 3 runs (8 atoms): from 25 s (192 k-points) to 49 s (45 k-points, spin-polarised) on 4 vCPUs (Intel Xeon), summing to 1.8 min.", "r²SCAN+rVV10 relaxation (8 atoms, 45 k-points, 5 steps): 68 s on 4 vCPUs (Intel Xeon).", "r²SCAN+rVV10 single point with band energies, 2 runs (8 atoms, 75 k-points): 19 s (bands at 17 k-points) and 32 s (bands at 34 k-points) on 4 vCPUs (Intel Xeon).", "r²SCAN+rVV10+SOC single point with band energies (8 atoms, 3×3×3 k-mesh, bands at 9 k-points): 29 s on 16 vCPUs (Intel Xeon).", "Together these used 24 vCPU-minutes."]}}